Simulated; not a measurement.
{"formula": "Cr2XeF10", "space_group": "P-1", "property": "Bader charges", "method": {"name": "r²SCAN+U+rVV10 (U = 1 eV on Cr), with Bader's analysis of the density", "program": "our DFT code", "known_error": "In our tests on over 100 crystals, our DFT code's and VASP's mean charges of an element differed by 0.01 e in the median, and by about 0.3 e at most, in perchlorates, where our DFT code's match a calculation with all the electrons."}, "notes": ["Sites are numbered by element in the order of the structure's list, and are given only where an element's atoms differ by 0.05 e or more.", "A Bader charge is not an oxidation state: in a salt it's usually smaller, and in an alloy it also counts how the atoms share the space.", "Our own script averages the atoms' charges, and gives any maximum of the density on a bond between two like atoms of a non-metal or metalloid to those atoms.", "The values leave out spin–orbit coupling.", "The remaining notes are on the crystal's structure and ground state.", "In our tests on five chlorides and bromides, the gap in r²SCAN with a U was up to 1.5 eV too narrow. We have tested no fluoride, whose gap may be several eV too narrow.", "r²SCAN+U+rVV10 can choose the wrong magnetic order, or give one to a crystal that really has none."], "caution": "The crystal's structure or ground state is in some doubt; see the notes after the results.", "values": {"mean_charges_e": {"Cr": 2.32, "Xe": 1.3, "F": -0.59}, "charges_of_unlike_sites_e": {"F1": -0.67, "F2": -0.66, "F3": -0.59, "F4": -0.58, "F5": -0.51, "F6": -0.54, "F7": -0.52, "F8": -0.68, "F9": -0.66, "F10": -0.66, "F11": -0.68, "F12": -0.6, "F13": -0.54, "F14": -0.53, "F15": -0.51, "F16": -0.64, "F17": -0.62, "F18": -0.52, "F19": -0.52, "F20": -0.63}, "mean_basin_volumes_Å3": {"Cr": 6.5, "Xe": 30.7, "F": 14.2}}, "structure": {"cell": {"a": 8.356, "b": 9.118, "c": 10.274, "alpha": 77.2, "beta": 81.11, "gamma": 87.84}, "sites": [["Cr", "2i", 0.0856, 0.3406, 0.2085], ["Cr", "2i", 0.1039, 0.7443, 0.0608], ["Cr", "2i", 0.2143, 0.2522, 0.5241], ["Cr", "2i", 0.2899, 0.0802, 0.8749], ["Xe", "2i", 0.2999, 0.8784, 0.4301], ["Xe", "2i", 0.4223, 0.4843, 0.7745], ["F", "2i", 0.0554, 0.6496, 0.926], ["F", "2i", 0.0611, 0.5635, 0.1845], ["F", "2i", 0.0674, 0.1275, 0.5109], ["F", "2i", 0.0895, 0.654, 0.6744], ["F", "2i", 0.0946, 0.3886, 0.5781], ["F", "2i", 0.1066, 0.1494, 0.2291], ["F", "2i", 0.1036, 0.8394, 0.1871], ["F", "2i", 0.1306, 0.2233, 0.9204], ["F", "2i", 0.1291, 0.9287, 0.9263], ["F", "2i", 0.2213, 0.3493, 0.3395], ["F", "2i", 0.2154, 0.1389, 0.7056], ["F", "2i", 0.2541, 0.3927, 0.0827], ["F", "2i", 0.262, 0.6787, 0.4023], ["F", "2i", 0.3068, 0.7059, 0.0277], ["F", "2i", 0.3375, 0.0457, 0.0348], ["F", "2i", 0.3617, 0.0925, 0.4596], ["F", "2i", 0.405, 0.3306, 0.5222], ["F", "2i", 0.4259, 0.9627, 0.806], ["F", "2i", 0.4099, 0.7003, 0.7382], ["F", "2i", 0.4452, 0.2393, 0.8161]], "relaxed_in": "r²SCAN+U+rVV10 (U = 1 eV on Cr)", "starting_structure": "a calculated one from the Materials Project"}, "ground_state": {"method": "r²SCAN+U+rVV10", "program": "our DFT code", "energy_above_hull_meV_per_atom": 3, "magnetic_order": "ferrimagnetic", "kind_of_order_is_decided_in_this_method": false}, "notes_on_the_results": {"notes": ["The remaining notes are on the crystal's structure and ground state.", "The magnetic order is undecided, since the lowest states are too close to rank with confidence."]}, "run_times": {"this_property": ["Our DFT code, r²SCAN+U+rVV10 single point with Bader charges (52 atoms, 48 k-points, spin-polarised): 5.2 min on 16 vCPUs (Intel Xeon)."]}}